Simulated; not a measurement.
{"series": "Wet etching by HF, with 3 further water molecules: GeH₂(OH) bound to a chalcogen", "what_changes": "the group that leaves", "about": "These values are gathered from the members' own records, and the series may have further members that aren't given here. A pair of members is compared in the methods that have both. The methods disagree on it if two put it in opposite orders, each by more than any stated margin, and it's otherwise too close to tell if one is within that margin. Signs are counted likewise. A percentage is null where the mean size is within the margin. Agreement between methods doesn't show that they're right.", "quantities": [{"quantity": "the free-energy barrier at 25 °C, in kJ/mol, as the largest rise from the separate reactants, their complex or an intermediate", "methods_and_checks": ["Each cluster is a free molecule, whose name gives the bond that breaks after a dash, or as atoms 1 and 2 of its SMILES, and one step's rate isn't a film's etch rate. The functionals' values are def2-TZVPD single points by PySCF 2.15.1, in SMD water unless another continuum is named, on B3LYP-D4's structures, which a learned potential proposed, and with B3LYP-D4's vibrations. Any CCSD(T) is Psi4 1.11's DLPNO, with MP2's correction to the basis limit and ωB97M-V's solvation. The separate reactants are the cluster alone, and the etchant with its waters, each at 1 mol/L but for water, which is pure. Every method's barrier is along the path whose top is the lowest found by ωB97M-V, though it may start from a minimum beside that path, and every method's highest free energy is on that same path, which needn't be the lowest by the other methods. These calculations missed their check against measurements. ωB97M-V's barriers are 13 kJ/mol (17%) off on average for molecules in water, and order 49 of 53 clearly different pairs rightly, but its differences are about as far off as the measured ones are large. Against films' etch rates it's 27 kJ/mol (30%) off for Si, Ge and their compounds, and 44 (54%) too low for metals' oxides. It orders only 24 of 35 clear pairs of films rightly, and wrongly makes nitride faster than silica in dilute HF, and Ge slower than Si in H₂O₂."], "members": [{"member": "GeH₂(OH)–SGeH₃", "note": "Associative.", "ωB97M-V": 72.0, "PBE0-D3(BJ)": 67.1, "r²SCAN-D4": 61.1, "LC-ωPBE-D3(BJ)": 71.4, "ωB97M-V in C-PCM": 74.8}, {"member": "GeH₂(OH)–SeGeH₃", "note": "Associative.", "ωB97M-V": 65.4, "PBE0-D3(BJ)": 63.9, "r²SCAN-D4": 60.5, "LC-ωPBE-D3(BJ)": 66.4, "ωB97M-V in C-PCM": 76.4}, {"member": "GeH₂(OH)–TeGeH₃", "note": "Associative.", "ωB97M-V": 63.6, "PBE0-D3(BJ)": 66.0, "r²SCAN-D4": 61.8, "LC-ωPBE-D3(BJ)": 66.8, "ωB97M-V in C-PCM": 75.0}], "agreement": {"margin": 4.0, "all methods": {"on_each_member's_sign": {"agree": 3, "disagree": 0}, "on_each_pair's_order": {"agree": 0, "disagree": 0, "too_close_to_tell": 3}}, "PBE0-D3(BJ) against ωB97M-V": {"on_each_member's_sign": {"agree": 3, "disagree": 0}, "on_each_pair's_order": {"agree": 0, "disagree": 0, "too_close_to_tell": 3}, "mean_difference": -1.33, "mean_absolute_difference_as_percent_of_the_mean_size": 4.4, "mean_absolute_difference_in_changes_between_members_as_percent_of_their_mean_size": 86.9}, "r²SCAN-D4 against ωB97M-V": {"on_each_member's_sign": {"agree": 3, "disagree": 0}, "on_each_pair's_order": {"agree": 0, "disagree": 0, "too_close_to_tell": 3}, "mean_difference": -5.87, "mean_absolute_difference_as_percent_of_the_mean_size": 8.8, "mean_absolute_difference_in_changes_between_members_as_percent_of_their_mean_size": 108.3}, "LC-ωPBE-D3(BJ) against ωB97M-V": {"on_each_member's_sign": {"agree": 3, "disagree": 0}, "on_each_pair's_order": {"agree": 2, "disagree": 0, "too_close_to_tell": 1}, "mean_difference": 1.2, "mean_absolute_difference_as_percent_of_the_mean_size": 2.4, "mean_absolute_difference_in_changes_between_members_as_percent_of_their_mean_size": 45.2}, "ωB97M-V in C-PCM against ωB97M-V": {"on_each_member's_sign": {"agree": 3, "disagree": 0}, "on_each_pair's_order": {"agree": 0, "disagree": 0, "too_close_to_tell": 3}, "mean_difference": 8.4, "mean_absolute_difference_as_percent_of_the_mean_size": 12.5, "mean_absolute_difference_in_changes_between_members_as_percent_of_their_mean_size": 102.4}}}, {"quantity": "the path's highest free energy above the separate reactants at 25 °C, in kJ/mol", "methods_and_checks": ["Each cluster is a free molecule, whose name gives the bond that breaks after a dash, or as atoms 1 and 2 of its SMILES, and one step's rate isn't a film's etch rate. The functionals' values are def2-TZVPD single points by PySCF 2.15.1, in SMD water unless another continuum is named, on B3LYP-D4's structures, which a learned potential proposed, and with B3LYP-D4's vibrations. Any CCSD(T) is Psi4 1.11's DLPNO, with MP2's correction to the basis limit and ωB97M-V's solvation. The separate reactants are the cluster alone, and the etchant with its waters, each at 1 mol/L but for water, which is pure. Every method's barrier is along the path whose top is the lowest found by ωB97M-V, though it may start from a minimum beside that path, and every method's highest free energy is on that same path, which needn't be the lowest by the other methods. These calculations missed their check against measurements. ωB97M-V's barriers are 13 kJ/mol (17%) off on average for molecules in water, and order 49 of 53 clearly different pairs rightly, but its differences are about as far off as the measured ones are large. Against films' etch rates it's 27 kJ/mol (30%) off for Si, Ge and their compounds, and 44 (54%) too low for metals' oxides. It orders only 24 of 35 clear pairs of films rightly, and wrongly makes nitride faster than silica in dilute HF, and Ge slower than Si in H₂O₂."], "members": [{"member": "GeH₂(OH)–SGeH₃", "ωB97M-V": 72.0, "PBE0-D3(BJ)": 67.1, "r²SCAN-D4": 61.1, "LC-ωPBE-D3(BJ)": 71.4, "ωB97M-V in C-PCM": 74.8}, {"member": "GeH₂(OH)–SeGeH₃", "ωB97M-V": 65.4, "PBE0-D3(BJ)": 63.9, "r²SCAN-D4": 60.5, "LC-ωPBE-D3(BJ)": 66.4, "ωB97M-V in C-PCM": 76.4}, {"member": "GeH₂(OH)–TeGeH₃", "ωB97M-V": 63.6, "PBE0-D3(BJ)": 66.0, "r²SCAN-D4": 61.8, "LC-ωPBE-D3(BJ)": 66.8, "ωB97M-V in C-PCM": 75.0}], "agreement": {"margin": 4.0, "all methods": {"on_each_member's_sign": {"agree": 3, "disagree": 0}, "on_each_pair's_order": {"agree": 0, "disagree": 0, "too_close_to_tell": 3}}, "PBE0-D3(BJ) against ωB97M-V": {"on_each_member's_sign": {"agree": 3, "disagree": 0}, "on_each_pair's_order": {"agree": 0, "disagree": 0, "too_close_to_tell": 3}, "mean_difference": -1.33, "mean_absolute_difference_as_percent_of_the_mean_size": 4.4, "mean_absolute_difference_in_changes_between_members_as_percent_of_their_mean_size": 86.9}, "r²SCAN-D4 against ωB97M-V": {"on_each_member's_sign": {"agree": 3, "disagree": 0}, "on_each_pair's_order": {"agree": 0, "disagree": 0, "too_close_to_tell": 3}, "mean_difference": -5.87, "mean_absolute_difference_as_percent_of_the_mean_size": 8.8, "mean_absolute_difference_in_changes_between_members_as_percent_of_their_mean_size": 108.3}, "LC-ωPBE-D3(BJ) against ωB97M-V": {"on_each_member's_sign": {"agree": 3, "disagree": 0}, "on_each_pair's_order": {"agree": 2, "disagree": 0, "too_close_to_tell": 1}, "mean_difference": 1.2, "mean_absolute_difference_as_percent_of_the_mean_size": 2.4, "mean_absolute_difference_in_changes_between_members_as_percent_of_their_mean_size": 45.2}, "ωB97M-V in C-PCM against ωB97M-V": {"on_each_member's_sign": {"agree": 3, "disagree": 0}, "on_each_pair's_order": {"agree": 0, "disagree": 0, "too_close_to_tell": 3}, "mean_difference": 8.4, "mean_absolute_difference_as_percent_of_the_mean_size": 12.5, "mean_absolute_difference_in_changes_between_members_as_percent_of_their_mean_size": 102.4}}}, {"quantity": "the free energy of the whole reaction with the neutral reagent, between separate molecules with no explicit water at 25 °C, in kJ/mol", "methods_and_checks": ["Each cluster is a free molecule, whose name gives the bond that breaks after a dash, or as atoms 1 and 2 of its SMILES, and one step's rate isn't a film's etch rate. The functionals' values are def2-TZVPD single points by PySCF 2.15.1, in SMD water unless another continuum is named, on B3LYP-D4's structures, which a learned potential proposed, and with B3LYP-D4's vibrations. Any CCSD(T) is Psi4 1.11's DLPNO, with MP2's correction to the basis limit and ωB97M-V's solvation. The separate reactants are the cluster alone, and the etchant with its waters, each at 1 mol/L but for water, which is pure.", "Against eight measured equilibria, ωB97M-V's net reactions are 28 kJ/mol (109%) too favourable for the four in which HF replaces a borate's OH, and 6 (47%) off on average for the rest.", "Against the NBS tables (Wagman et al., J. Phys. Chem. Ref. Data 11, Suppl. 2, 1982), ωB97M-V in SMD hydrates a lone HF 14 kJ/mol (43%) too weakly, and a water 4 kJ/mol (16%) too strongly, which by itself makes the side with HF too high."], "members": [{"member": "GeH₂(OH)–SGeH₃", "ωB97M-V": -23.8, "PBE0-D3(BJ)": -13.1, "r²SCAN-D4": -22.8, "LC-ωPBE-D3(BJ)": -20.6, "CCSD(T)": -16.2, "ωB97M-V in C-PCM": -21.9}, {"member": "GeH₂(OH)–SeGeH₃", "ωB97M-V": -15.8, "PBE0-D3(BJ)": -4.0, "r²SCAN-D4": -14.9, "LC-ωPBE-D3(BJ)": -12.9, "CCSD(T)": -7.2, "ωB97M-V in C-PCM": -12.3}, {"member": "GeH₂(OH)–TeGeH₃", "ωB97M-V": -14.3, "PBE0-D3(BJ)": 0.0, "r²SCAN-D4": -12.0, "LC-ωPBE-D3(BJ)": -10.7, "CCSD(T)": -4.3, "ωB97M-V in C-PCM": -11.1}], "agreement": {"margin": 4.0, "all methods": {"on_each_member's_sign": {"agree": 1, "disagree": 0, "too_close_to_tell": 2}, "on_each_pair's_order": {"agree": 2, "disagree": 0, "too_close_to_tell": 1}}, "PBE0-D3(BJ) against ωB97M-V": {"on_each_member's_sign": {"agree": 1, "disagree": 0, "too_close_to_tell": 2}, "on_each_pair's_order": {"agree": 2, "disagree": 0, "too_close_to_tell": 1}, "mean_difference": 12.3, "mean_absolute_difference_as_percent_of_the_mean_size": 68.3, "mean_absolute_difference_in_changes_between_members_as_percent_of_their_mean_size": 37.9}, "r²SCAN-D4 against ωB97M-V": {"on_each_member's_sign": {"agree": 3, "disagree": 0}, "on_each_pair's_order": {"agree": 2, "disagree": 0, "too_close_to_tell": 1}, "mean_difference": 1.4, "mean_absolute_difference_as_percent_of_the_mean_size": 7.8, "mean_absolute_difference_in_changes_between_members_as_percent_of_their_mean_size": 14.7}, "LC-ωPBE-D3(BJ) against ωB97M-V": {"on_each_member's_sign": {"agree": 3, "disagree": 0}, "on_each_pair's_order": {"agree": 2, "disagree": 0, "too_close_to_tell": 1}, "mean_difference": 3.23, "mean_absolute_difference_as_percent_of_the_mean_size": 18.0, "mean_absolute_difference_in_changes_between_members_as_percent_of_their_mean_size": 7.4}, "CCSD(T) against ωB97M-V": {"on_each_member's_sign": {"agree": 3, "disagree": 0}, "on_each_pair's_order": {"agree": 2, "disagree": 0, "too_close_to_tell": 1}, "mean_difference": 8.73, "mean_absolute_difference_as_percent_of_the_mean_size": 48.6, "mean_absolute_difference_in_changes_between_members_as_percent_of_their_mean_size": 25.3}, "ωB97M-V in C-PCM against ωB97M-V": {"on_each_member's_sign": {"agree": 3, "disagree": 0}, "on_each_pair's_order": {"agree": 2, "disagree": 0, "too_close_to_tell": 1}, "mean_difference": 2.87, "mean_absolute_difference_as_percent_of_the_mean_size": 16.0, "mean_absolute_difference_in_changes_between_members_as_percent_of_their_mean_size": 16.8}}}]}